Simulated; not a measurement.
{"formula": "Au2HfAl", "space_group": "Fm-3m", "property": "relaxed structure and ground state", "method": {"name": "RPBE", "program": "dft", "in_general": "The crystal is relaxed with density functional theory in a plane-wave PAW code, using RPBE, a GGA functional, with spin. DFT starts from a learned potential's guess (PET-MAD or PET-OMat) where that lies near the starting structure, and from the starting structure too where the guess goes far. A few collinear magnetic orders are tried wherever a moment survives, and the relaxation keeps the starting symmetry unless such an order lowers it. All this is at 0 K, for perfectly ordered crystals, without zero-point energy, spin–orbit coupling, a Hubbard U or long-range dispersion forces."}, "structure": {"cell": {"a": 6.669}, "sites": [["Au", "8c", 0.25, 0.25, 0.25], ["Hf", "4a", 0, 0, 0], ["Al", "4b", 0.5, 0.5, 0.5]], "relaxed_in": "RPBE", "starting_structure": "a calculated one from the Materials Project", "before_relaxation": {"space_group": "Fm-3m", "cell": {"a": 6.624}, "sites": [["Au", "8c", 0.25, 0.25, 0.25], ["Hf", "4a", 0, 0, 0], ["Al", "4b", 0.5, 0.5, 0.5]]}}, "values": {"volume_Å3_per_atom": 18.54, "density_g_per_cm3": 13.42, "formation_energy_eV_per_atom": -0.485, "band_gap_eV": 0.0, "magnetic_order": "none"}, "notes_on_the_results": {"notes": ["Relaxed Au₂HfAl: space group Fm-3m, 4 atoms in the primitive cell, 18.54 Å³ per atom, 13.42 g/cm³", "Neighbours: Au has 4 Al at 2.89 Å, 4 Hf at 2.89 Å and 6 Au at 3.33 Å. Hf has 8 Au at 2.89 Å and 6 Al at 3.33 Å. Al has 8 Au at 2.89 Å and 6 Hf at 3.33 Å.", "Formation energy: −0.485 eV per atom, from fcc Au (space group Fm-3m), hcp Hf (space group P6_3/mmc) and fcc Al (space group Fm-3m).", "Magnetism: no moments. No lower state came from starting with parallel spins.", "Band gap (RPBE): none, so it is a metal. The density of states at the Fermi level, averaged over about 0.1 eV, is 0.29 per eV per atom."]}, "run_times": {"this_calculation": ["RPBE single point, 4 runs (4 atoms): from 3 s (5×5×5 k-mesh, spin-polarised) to 5 s (432 k-points, light settings) on 4 vCPUs (AMD EPYC), summing to 14 s.", "RPBE relaxation, 2 runs (4 atoms): 6 s (14×14×14 k-mesh, 4 steps) and 9 s (8×8×8 k-mesh, 5 steps) on 4 vCPUs (AMD EPYC).", "RPBE single point with band energies (4 atoms, 9×9×9 k-mesh, bands at 108 k-points): 4 s on 4 vCPUs (AMD EPYC).", "Together these used 2.2 vCPU-minutes."]}}